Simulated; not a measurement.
{"formula": "CaC4O4", "space_group": "I4_1/amd", "property": "elastic stiffness", "method": {"name": "r²SCAN, from the stresses under strains of about 1% with the atoms relaxed, at 0 K", "program": "dft", "known_error": "In our tests of r²SCAN on semiconductors and insulators without moments, the bulk modulus was typically 6% from the measured one (167 crystals), and the shear modulus 4%, mostly too high (57)."}, "notes": ["The constants are the independent ones, in Voigt's notation, with x along a and y in the plane of a and b.", "The first three moduli are a polycrystal's, as Hill's means of Reuss's and Voigt's bounds, and they give the sound speeds and the Debye temperature. The hydrostatic bulk modulus is a single crystal's, in the limit of zero pressure. The minimum conductivity is Cahill's estimate of what vibrations alone would carry in the same solid fully disordered, at high temperature, and isn't the crystal's.", "An elastically stable crystal can still have unstable vibrations.", "The remaining notes are on the crystal's structure and ground state.", "The gap in r²SCAN is typically 20 to 30% too narrow, by our tests."], "caution": "Some of these results are doubtful; see the notes after them.", "values": {"bulk_modulus_GPa": 68.0, "shear_modulus_GPa": 18.8, "young_modulus_GPa": 51.5, "poisson_ratio": 0.37, "elastically_stable": true, "elastic_constants_GPa": {"C11": 124, "C12": 15.5, "C13": 39.1, "C33": 204, "C44": 7.3, "C66": 4.8}, "density_g_per_cm3": 2.08, "hydrostatic_bulk_modulus_GPa": 65.0, "bulk_modulus_bounds_GPa": [65.0, 71.1], "shear_modulus_bounds_GPa": [9.7, 27.8], "universal_anisotropy_index": 9.4, "bulk_over_shear_modulus": 3.63, "young_moduli_along_x_y_z_GPa": [116, 116, 182], "linear_compressibilities_along_x_y_z_per_TPa": [6.49, 6.49, 2.41], "longitudinal_sound_speed_km_per_s": 6.69, "transverse_sound_speed_km_per_s": 3.0, "mean_sound_speed_km_per_s": 3.39, "debye_temperature_K": 424, "minimum_lattice_thermal_conductivity_W_per_m_K": 1.2}, "structure": {"origin_choice": 2, "cell": {"a": 6.9, "c": 10.211}, "sites": [["Ca", "4a", 0, 0.75, 0.125], ["C", "8e", 0, 0.25, 0.1749], ["C", "8e", 0, 0.25, 0.3159], ["O", "16h", 0, 0.0901, 0.1162]], "relaxed_in": "r²SCAN", "starting_structure": "a calculated one from the Materials Project"}, "ground_state": {"method": "r²SCAN", "program": "dft", "energy_above_hull_meV_per_atom": 352, "magnetic_order": "none"}, "notes_on_the_results": {"notes": ["The crystal is so anisotropic that its polycrystal's shear modulus, and what follows from that, is only a rough guide."]}, "run_times": {"this_property": ["r²SCAN relaxation in a fixed cell for the elastic constants, 4 runs (18 atoms, 75 k-points): from 10 s (5 steps) to 15 s (6 steps) on 16 vCPUs (AMD EPYC), summing to 51 s.", "r²SCAN relaxation in a fixed cell for the elastic constants (18 atoms, 75 k-points, 2 steps): 11 s on 4 vCPUs (AMD EPYC).", "Together these used 14 vCPU-minutes."]}}